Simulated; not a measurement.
{"title": "The residual resistivity of Al5W (space group P6_322) with vacancies on sites of Al, 6.2 for each 100 of all its sites, which is 8% of its Al sites", "composition, at.%": {"Al": 82.2, "W": 17.8}, "the perfect crystal": "Al5W (space group P6_322), P6_322 (182)", "series": ["The residual resistivity of Al5W (space group P6_322) with vacancies on sites of Al", "The residual resistivity of Al5W (space group P6_322) with defects, about 6 for each 100 of all the crystal's sites", "The residual resistivity of aluminides with vacancies on sites of Al, about 6 for each 100 of all the crystal's sites"], "method": "The Kubo–Greenwood formula, summed by our own script on the levels and velocities of plane-wave PAW DFT in VASP 6.6.1, in r²SCAN, PBEsol and LDA, all on structures that PBEsol relaxed at 400 eV on 2×2×2 k-points. Each method has one self-consistent run on each cell, on 8 other inequivalent k-points, at 400 eV, with a Gaussian smearing of 0.1 eV and the PBE PAW datasets Al and W. The runs have no spin, and no moments were tried. A periodic cell conducts perfectly by itself, so each one's conductivity, as a mean over directions, was summed with an added scattering rate η of 0.1 to 0.5 eV (a Lorentzian's half width), and fitted to 1/(ρ + aη) + cη. The result is the cells' mean ρ, and the extrapolation is our own. The atoms are at rest, so it leaves out phonons, as well as grain boundaries, surfaces, spin–orbit coupling and localisation beyond the cell.", "structures found by": "Three supercells of different shapes each had 160 Al and 32 W sites. In each, 12 random Al atoms were taken out. Each cell was shaken and relaxed on the learned potential PET-MAD, and PBEsol then relaxed its atoms and its cell. The disorder is frozen in, and wasn't annealed. We didn't calculate whether the crystal would hold so much, or would hold it in this form, so a real film may instead have other defects, clusters or a second phase.", "our tests": "We compared about 680 of our results with about 3 defects for each 100 sites, in PBEsol, with the dilute limit by another method and program, which they needn't match exactly. In hosts with ample carriers, about 530 defects with no spin gave a median of 0.99 times that limit, with four fifths between 0.78 and 1.22 times, and all between 0.3 and 2.5. Another 70 weak scatterers, whose limit is under 5 µΩ·cm, gave 0.8 to 2.3 times, and 34 that were run with spin 0.2 to 1.9. In semimetals and other hosts with few carriers, 46 gave 0.1 to 3.3 times. That leaves out the cases that we call unresolved and ten whose guests lay in another place, and no larger amount was compared. The functionals share these errors, so their spread is no bound on them.", "lab check": "This method narrowly passed its lab check on crystals. r²SCAN (or PBEsol, for three with moments) was off by a factor of 1.32 on average, where our limit for passing is 1.35, against the measured residual resistivities of 21 crystals with 2 to 26% of vacancies or solutes. It gave 0.6 to 1.3 times the measured value, but 3.5 times for one nitride whose perfect crystal is unstable. It put in the right order all ten pairs that differ only in amount, and whose measured values differ by over 20%. None had interstitials or exchanged atoms, and none was of NiAl, TiN, Ru, Mo, Rh or Ir.", "doubts": ["Some of these results are doubtful; see the notes after them."], "results": {"r²SCAN": {"the residual resistivity, in µΩ·cm": 144, "the same from each cell alone, µΩ·cm": [131, 173, 127], "the same from η of 0.2 to 0.6 eV, µΩ·cm": 150, "the same for the perfect crystal, which should give zero, µΩ·cm": 1.3, "states at the Fermi level, per eV and atom": 0.34, "the perfect crystal's states there": 0.16}, "PBEsol": {"the residual resistivity, in µΩ·cm": 140, "the same from each cell alone, µΩ·cm": [130, 167, 123], "the same from η of 0.2 to 0.6 eV, µΩ·cm": 146, "the same for the perfect crystal, which should give zero, µΩ·cm": 1.6, "states at the Fermi level, per eV and atom": 0.38, "the perfect crystal's states there": 0.17}, "LDA": {"the residual resistivity, in µΩ·cm": 139, "the same from each cell alone, µΩ·cm": [130, 165, 122], "the same from η of 0.2 to 0.6 eV, µΩ·cm": 145, "the same for the perfect crystal, which should give zero, µΩ·cm": 1.6, "states at the Fermi level, per eV and atom": 0.38, "the perfect crystal's states there": 0.17}}, "the methods' range, as % of their mean": 4, "the resistivity over the number of defects for each 100 of all the sites, µΩ·cm": {"r²SCAN": 23, "PBEsol": 22, "LDA": 22}, "each element's rough share of the states at the Fermi level within the atoms' spheres, in r²SCAN, %": {"Al": 27, "W": 73}, "the relaxed cells, in PBEsol": {"density, g/cm³": 5.75, "the perfect crystal's density, g/cm³": 5.83, "swelling over the perfect crystal with as many sites, % by volume (unsure by 0.5 points or more)": -1.8, "the largest principal strain of any cell against the perfect crystal, at equal volumes, % (unsure by up to 2 points)": 0.9, "rms move of the atoms from their sites, Å": 0.27, "shortest and typical distance from an atom of the first element to the nearest of the second, Å": {"W–W": [4.37, 4.76], "W–Al": [2.57, 2.67], "Al–Al": [2.6, 2.69]}}, "the first cell": {"vectors, Å": [[4.829, -8.388, -8.849], [4.843, -8.362, 8.831], [-14.416, -8.321, -0.024]], "atoms, Å": [["Al", -7.19, -12.49, -2.28], ["Al", -2.35, -20.86, 2.14], ["Al", -7.15, -9.74, -2.26], ["Al", 0.14, -19.44, 2.1], ["Al", -1.48, -19.45, -0.07], ["Al", -8.15, -11.22, -4.55], ["Al", -5.55, -12.52, -4.48], ["Al", 0.87, -20.84, -0.06], ["Al", -3.97, -18.13, 0.05], ["Al", -5.58, -9.76, -4.47], ["Al", -4.76, -16.69, 6.54], ["Al", -4.77, -16.79, 2.2], ["Al", -4.75, -14.01, 6.56], ["Al", -2.34, -15.33, 2.14], ["Al", -3.96, -15.31, -0.02], ["Al", -5.84, -15.48, 4.34], ["Al", -3.16, -16.74, 4.36], ["Al", -1.52, -16.73, -0.13], ["Al", -6.37, -13.89, -0.04], ["Al", -3.16, -13.97, 4.35], ["Al", -7.38, -12.54, 6.48], ["Al", -7.23, -12.49, 2.24], ["Al", -2.39, -18.19, -2.28], ["Al", -4.78, -11.14, 2.19], ["Al", -6.33, -11.1, -0.04], ["Al", -10.01, -12.57, 4.41], ["Al", -5.55, -12.69, 4.37], ["Al", -3.95, -12.52, -0.02], ["Al", -8.75, -9.69, -0.05], ["Al", -5.69, -9.85, 4.41], ["Al", -4.8, -16.75, -2.19], ["Al", -9.56, -8.34, 2.21], ["Al", -4.75, -13.93, -2.24], ["Al", -7.14, -6.95, 2.21], ["Al", -8.76, -6.93, -0.01], ["Al", -5.55, -15.34, -4.43], ["Al", -3.13, -16.82, -4.45], ["Al", -6.29, -8.32, -0.02], ["Al", -1.51, -22.24, -0.09], ["Al", -3.15, -13.96, -4.44], ["Al", -4.72, -8.35, -2.21], ["Al", 0.13, -16.75, 2.06], ["Al", -4.76, -5.58, -2.23], ["Al", 2.49, -15.27, 2.14], ["Al", 0.86, -15.23, -0.13], ["Al", -0.72, -15.34, 4.35], ["Al", -3.15, -8.33, -4.48], ["Al", 3.13, -16.74, -0.01], ["Al", -1.5, -13.89, -0.05], ["Al", 1.68, -13.92, 4.36], ["Al", -2.37, -12.53, 6.59], ["Al", -2.32, -12.48, 2.11], ["Al", 2.12, -18.07, -2.09], ["Al", 0.07, -11.12, 2.21], ["Al", -0.88, -9.97, 0.0], ["Al", -3.2, -11.15, 4.42], ["Al", -0.75, -12.53, 4.39], ["Al", 0.86, -12.3, -0.09], ["Al", -3.76, -9.75, 0.0], ["Al", -0.79, -9.75, 4.48], ["Al", -4.73, -8.36, 2.21], ["Al", 0.14, -13.86, -2.24], ["Al", -2.33, -7.02, 2.23], ["Al", -3.74, -6.94, -0.02], ["Al", -0.71, -15.39, -4.35], ["Al", -3.21, -8.38, 4.51], ["Al", -0.87, -6.77, 0.0], ["Al", -6.34, -5.56, -0.03], ["Al", 1.67, -13.98, -4.42], ["Al", -2.33, -12.47, -2.18], ["Al", -2.35, -12.54, -6.67], ["Al", -2.33, -9.72, -2.24], ["Al", 0.09, -11.19, -6.64], ["Al", 3.21, -19.44, -0.03], ["Al", -3.13, -11.15, -4.43], ["Al", -0.72, -12.58, -4.45], ["Al", -3.99, -4.18, 0.0], ["Al", -0.73, -9.75, -4.46], ["Al", 0.03, -8.35, -2.11], ["Al", 4.88, -16.71, 2.19], ["Al", 0.04, -5.59, -2.24], ["Al", 2.44, -6.97, -6.62], ["Al", 5.62, -15.29, 0.01], ["Al", -0.73, -6.95, -4.45], ["Al", 1.65, -8.41, -4.42], ["Al", 8.07, -16.75, 0.02], ["Al", 3.28, -13.74, -0.11], ["Al", 1.65, -5.57, -4.43], ["Al", -2.34, -4.24, -2.14], ["Al", 2.47, -12.47, 2.13], ["Al", 2.46, -9.75, 6.65], ["Al", 4.88, -11.07, 2.21], ["Al", 1.67, -11.12, 4.46], ["Al", 4.07, -12.51, 4.39], ["Al", 5.65, -12.38, 0.04], ["Al", 4.11, -9.67, 4.43], ["Al", 4.82, -16.78, -2.19], ["Al", 0.06, -8.38, 2.14], ["Al", 4.91, -13.97, -2.22], ["Al", 2.57, -7.04, 2.28], ["Al", 1.81, -8.31, 0.03], ["Al", -0.72, -7.0, 4.43], ["Al", 1.71, -8.31, 4.47], ["Al", 1.87, -5.63, 4.44], ["Al", -2.31, -4.29, 2.14], ["Al", 2.38, -9.79, -2.19], ["Al", 0.06, -2.86, 2.22], ["Al", -1.57, -2.8, 0.01], ["Al", 1.73, -11.23, -4.38], ["Al", 4.09, -12.66, -4.4], ["Al", 0.73, -4.34, -0.01], ["Al", 5.66, -18.13, 0.0], ["Al", 4.05, -9.83, -4.44], ["Al", -11.95, -12.48, -2.26], ["Al", -6.98, -20.8, 2.28], ["Al", -7.17, -18.0, 6.53], ["Al", -6.4, -19.42, 0.07], ["Al", -7.99, -19.4, 4.39], ["Al", -4.0, -20.85, 0.06], ["Al", 3.34, -10.76, 0.03], ["Al", -5.58, -18.28, 4.33], ["Al", -9.55, -16.66, 6.58], ["Al", -9.54, -16.71, 2.12], ["Al", -4.81, -22.32, -2.22], ["Al", -7.23, -15.29, 2.13], ["Al", -8.84, -15.2, -0.12], ["Al", -8.71, -15.17, 4.36], ["Al", -6.49, -16.72, -0.01], ["Al", 3.09, -5.75, -0.01], ["Al", 7.25, -12.57, -2.18], ["Al", -11.92, -12.53, 2.19], ["Al", -7.34, -18.15, -2.14], ["Al", -9.52, -11.1, 2.22], ["Al", -11.2, -11.13, -0.03], ["Al", -7.92, -19.56, -4.43], ["Al", -8.81, -12.48, -0.06], ["Al", 0.83, -1.44, 0.01], ["Al", -5.51, -18.22, -4.38], ["Al", 4.75, -8.43, -2.19], ["Al", -9.55, -16.74, -6.65], ["Al", -9.65, -13.79, -2.34], ["Al", -7.13, -15.34, -6.66], ["Al", -3.92, -23.68, -0.02], ["Al", -10.37, -15.24, -4.46], ["Al", -7.94, -16.74, -4.43], ["Al", -11.18, -8.34, -0.03], ["Al", 8.04, -13.94, 0.05], ["Al", -8.01, -13.93, -4.48], ["W", -2.26, -18.08, 2.14], ["W", -4.74, -11.13, -2.24], ["W", -4.8, -13.96, 2.19], ["W", -7.16, -6.97, -2.25], ["W", -7.14, -9.69, 2.12], ["W", -4.89, -11.36, 6.5], ["W", -4.76, -13.92, -6.67], ["W", -2.38, -15.31, -2.24], ["W", 0.06, -13.91, 2.16], ["W", -2.35, -6.96, -2.31], ["W", -2.35, -9.76, 2.29], ["W", 0.03, -11.15, 6.64], ["W", -4.76, -5.58, 2.19], ["W", 2.53, -15.31, -2.22], ["W", -2.3, -9.76, -6.59], ["W", -0.01, -11.1, -2.32], ["W", 4.88, -13.89, 2.2], ["W", 2.44, -6.97, -2.29], ["W", 2.46, -9.73, 2.3], ["W", 0.02, -2.79, -2.21], ["W", 0.1, -5.62, 2.27], ["W", 7.24, -15.37, -2.13], ["W", 2.45, -9.79, -6.62], ["W", 4.75, -11.23, -2.26], ["W", -7.18, -18.05, 2.23], ["W", -9.56, -11.05, -2.2], ["W", -9.57, -13.9, 2.08], ["W", -7.18, -15.28, 6.65], ["W", -11.97, -9.74, 2.2], ["W", -4.85, -19.5, -2.11], ["W", -9.53, -14.03, -6.7], ["W", -7.22, -15.32, -2.23]]}, "notes_on_the_results": {"doubts": ["In the relaxation up to 6 of a cell's atoms on sites moved by over 0.6 Å, so many of its defects may have changed their form, and the name says only how they began."]}, "run_times": ["relaxations with the learned potential PET-MAD, and not DFT, 4 runs (180 to 192 atoms): 21 to 97 s each on 4 vCPUs (Intel Xeon).", "PBEsol relaxation, in VASP, 4 runs (180 to 192 atoms): 365 to 1,075 s each on 32 vCPUs (AMD EPYC).", "r²SCAN single point with optical matrix elements, in VASP, 6 runs (180 to 192 atoms): 811 to 1,663 s each on 32 vCPUs (AMD EPYC).", "PBEsol single point with optical matrix elements, in VASP, 6 runs (180 to 192 atoms): 641 to 1,008 s each on 32 vCPUs (AMD EPYC, Intel Xeon).", "LDA single point with optical matrix elements, in VASP, 6 runs (180 to 192 atoms): 527 to 1,146 s each on 32 vCPUs (AMD EPYC, Intel Xeon)."]}